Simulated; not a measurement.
{"material": "Pnma LaScO₃(001) on Pm-3m RuAl(110)", "what": "A dielectric film's permittivity, and the inverse capacitance of its ideal interface, calculated in r²SCAN+rVV10", "check_against_measurements": "The interface capacitance from this method failed its check against measurements, so it is only an ideal, abrupt interface's and shouldn't be taken for a real device's. On six measured capacitors it did worse than guessing, being about 60 m²/F too low for two of amorphous Al₂O₃, for which sapphire stood in, and from 7 too low to 9 too high for the others. The permittivities were far better than guessing, but also missed the bars that were set beforehand: the static one through a few crystals with soft modes, and the electronic one narrowly.", "cell": {"method": "Both lattices are from r²SCAN+rVV10 in VASP, and the electrode is strained to fit the film. This is the pair's smallest fit, whose faces needn't be those that would grow. The learned potential PET-MAD, with D3's dispersion, relaxed 32 placings and chose the endings and how the two lie. r²SCAN+rVV10 in our DFT code then relaxed the stack to 0.01 eV/Å, within any symmetry that it nearly had, and with the electrode's last 3 Å held where that potential left it. The DFT runs have no spin. It wasn't searched for unstable modes, and nothing tests whether the two would react.", "film": {"bulk_lattice_lengths_A": [5.786, 8.083, 5.672], "atoms": 90, "thickness_between_outer_atoms_A": 24.7, "plane_at_the_interface_before_relaxing": "2 O"}, "electrode": {"bulk_lattice_lengths_A": [2.979, 2.979, 2.979], "atoms": 40, "thickness_between_outer_atoms_A": 8.9, "plane_at_the_interface_before_relaxing": "4 Ru and 4 Al", "strain_in_the_plane": "−2.9% and −4.1%"}, "shortest_distance_across": "2.03 Å, from the electrode's Al to the film's O"}, "definitions": "The permittivity is along the film's normal. For a film of thickness t, 1/C per area is t/(ε ε₀) plus this one interface's inverse capacitance, and a capacitor's other interface adds its own. t counts from where the film would begin if all its atoms had the density of its middle, and each Å by which that plane is moved into the film adds 11.29/ε m²/F. A negative value only means that the film acts thinner than t. The added oxide thickness is the same quantity in Å of SiO₂. The electrode's imperfect screening is included. A small part of that, the Fermi level's rise within its bands, was worked out from its levels outside the program. Here t counts from 0.95 Å above the electrode's highest atom. Our DFT code's own output counts t from the input's dielectric_boundary, midway between the two sides, and lacks that small part, so it prints another value.", "with_relaxed_ions": {"method": "r²SCAN+rVV10, on 5×3 k-points with 0.15 eV of Gaussian smearing. A charged sheet over the film draws in 3×10¹² electrons per cm², and the values come from a straight line through the potential's change in the film. The ions relax in its field, at 0 K, with the film free along its normal and in shear but clamped in its plane. Constant forces cancel those that the first relaxation left.", "program": "Our DFT code (PAW, 500 eV)", "known_error": "The permittivity was a median of 4% from measurements at room temperature, on 39 crystals, but four of the five measured above 30 came out 18 to 110% too high. The inverse capacitance failed its check, and in trials on about 40 stacks a thicker film, a tighter relaxation or an electrode's finer k-mesh moved it by up to 0.8 m²/F, but for one that then fell into another structure.", "warnings": ["Some of these results are doubtful; see the notes after them."], "errors_from_the_lines_bend_and_any_leak_alone": {"permittivity": 1.0, "inverse_capacitance_m2_per_F": 0.2}, "static_permittivity": 30.1, "inverse_interface_capacitance_m2_per_F": -0.2, "added_oxide_thickness_A": -0.1, "notes_on_the_results": {"warnings": ["The gate stack's results may be inaccurate because the permittivity varies by 3.7% near the middle of the film. Use a thicker film of one material.", "So high a permittivity rests on a soft mode, and is very sensitive to the lattice and the temperature."]}}, "with_frozen_ions": {"method": "r²SCAN+rVV10, on 5×3 k-points with 0.15 eV of Gaussian smearing. A charged sheet over the film draws in 3×10¹² electrons per cm², and the values come from a straight line through the potential's change in the film. The ions are frozen.", "program": "Our DFT code (PAW, 500 eV)", "known_error": "The permittivity was 5% too high on average, against 36 measured crystals. This inverse capacitance wasn't compared with measurements. A k-mesh twice as fine moved it by up to 0.3 m²/F on ten electrodes. VASP repeated it within 0.5 on five of the six stacks that had a value in both codes.", "errors_from_the_lines_bend_and_any_leak_alone": {"permittivity": 0.002, "inverse_capacitance_m2_per_F": 0.01}, "electronic_permittivity": 4.73, "inverse_interface_capacitance_m2_per_F": -1.5, "added_oxide_thickness_A": -0.5}, "bulk_crystal": {"method": "The dielectric response of the film's bulk crystal in r²SCAN+rVV10, along the film's normal, at 0 K and in a fixed cell", "program": "our DFT code", "known_error": "Against measurements, the electronic value was 5% too high on average (41 crystals). The static one was a median of 5% off (43), but up to 60% too high where a mode is soft, and over three times too high in rutile.", "pressure_at_this_lattice_GPa": -0.8, "static_permittivity": 29.9, "electronic_permittivity": 4.74}, "structure": {"about": "As relaxed above. The first 90 atoms are the film's.", "cell_in_the_plane_A": [[5.786, 0.0], [0.0, 8.083]], "symbols": "O O O La Sc Sc La O O O O O O La Sc Sc La O O O O O O La Sc Sc La O O O O O O La Sc Sc La O O O O O O La Sc Sc La O O O O O O La Sc Sc La O O O O O O La Sc Sc La O O O O O O La Sc Sc La O O O O O O La Sc Sc La O O O Ru Al Ru Al Ru Al Ru Al Ru Al Ru Al Ru Al Ru Al Ru Al Ru Al Ru Al Ru Al Ru Al Ru Al Ru Al Ru Al Ru Al Ru Al Ru Al Ru Al", "positions_A": "2.07 3.97 40.75; 2.07 0.07 40.75; -0.27 6.06 40.45; 3.09 2.02 39.93; 0.25 8.00 39.89; 0.25 4.12 39.89; 3.11 6.06 40.11; 5.64 2.02 39.74; 4.16 4.34 38.74; 4.16 7.79 38.74; 1.11 4.39 38.13; 1.11 7.73 38.13; 2.65 2.02 37.66; 5.53 6.06 37.11; 2.90 8.08 37.09; 2.90 4.05 37.09; 0.21 2.02 37.08; 3.09 6.06 36.55; 4.59 3.59 35.91; 4.59 0.46 35.91; 1.70 3.62 35.41; 1.70 0.43 35.41; 0.17 6.06 34.79; 3.13 2.02 34.31; 0.00 0.02 34.25; 0.00 4.03 34.25; 2.64 6.06 34.18; 5.61 2.02 33.68; 4.07 4.46 33.10; 4.07 7.66 33.10; 1.19 4.46 32.58; 1.19 7.66 32.58; 2.71 2.02 31.96; 5.53 6.06 31.49; 2.89 0.00 31.42; 2.89 4.04 31.42; 0.26 2.02 31.35; 3.07 6.06 30.87; 4.60 3.63 30.27; 4.60 0.41 30.27; 1.71 3.63 29.74; 1.71 0.41 29.74; 0.18 6.06 29.14; 3.15 2.02 28.65; 0.00 0.00 28.59; 0.00 4.05 28.59; 2.64 6.06 28.53; 5.60 2.02 28.05; 4.07 4.47 27.43; 4.07 7.66 27.43; 1.18 4.46 26.91; 1.18 7.66 26.91; 2.71 2.02 26.32; 5.53 6.06 25.82; 2.89 0.00 25.76; 2.89 4.04 25.76; 0.25 2.02 25.71; 3.07 6.06 25.19; 4.61 3.62 24.62; 4.61 0.42 24.62; 1.71 3.61 24.08; 1.71 0.43 24.08; 0.17 6.06 23.46; 3.13 2.02 22.96; -0.01 0.01 22.95; -0.01 4.04 22.95; 2.64 6.06 22.85; 5.59 2.02 22.38; 4.03 4.36 21.83; 4.03 7.77 21.83; 1.16 4.43 21.25; 1.16 7.69 21.25; 2.63 2.02 20.49; 5.58 6.06 20.13; 2.88 8.07 20.12; 2.88 4.06 20.12; 0.15 2.02 20.05; 3.17 6.06 19.78; 4.60 3.63 18.94; 4.60 0.41 18.94; 1.77 4.04 18.35; 1.77 0.01 18.35; -0.32 6.06 17.79; 2.91 2.02 17.39; 5.80 -0.02 17.25; 5.80 4.06 17.25; 2.93 6.06 17.35; 0.39 2.02 17.11; 3.98 4.01 16.02; 3.98 8.11 16.02; 3.80 6.06 6.00; 5.24 4.04 6.03; 3.79 4.04 8.16; 5.24 6.06 8.14; 3.79 6.06 10.31; 5.23 4.04 10.31; 3.78 4.04 12.50; 5.27 6.06 12.42; 3.85 6.06 14.54; 5.27 4.04 14.46; 3.80 2.02 6.00; 5.24 8.08 6.03; 3.79 8.08 8.16; 5.24 2.02 8.14; 3.79 2.02 10.32; 5.23 0.00 10.31; 3.78 0.00 12.50; 5.26 2.02 12.46; 3.82 2.02 14.59; 5.27 8.08 14.46; 0.90 6.06 6.00; 2.35 4.04 6.03; 0.90 4.04 8.16; 2.35 6.06 8.14; 0.91 6.06 10.30; 2.36 4.04 10.30; 0.91 4.02 12.43; 2.33 6.06 12.46; 0.92 6.06 14.69; 2.32 4.03 14.59; 0.90 2.02 6.00; 2.35 8.08 6.03; 0.90 8.08 8.16; 2.35 2.02 8.14; 0.91 2.02 10.30; 2.36 0.00 10.30; 0.91 0.02 12.43; 2.33 2.02 12.51; 0.86 2.02 14.91; 2.32 0.01 14.59"}, "run_times": ["structure search with the learned potential PET-MAD and D3 (130 atoms): 223 s on 16 vCPUs (AMD EPYC).", "r²SCAN+rVV10 relaxation of the stack in our DFT code (130 atoms): 1,297 s on 16 vCPUs (AMD EPYC).", "r²SCAN+rVV10 gating of the stack with frozen ions in our DFT code (130 atoms): 660 s on 16 vCPUs (AMD EPYC).", "r²SCAN+rVV10 gating of the stack with relaxed ions in our DFT code (130 atoms): 2,741 s on 32 vCPUs (AMD EPYC).", "r²SCAN+rVV10 dielectric response of the bulk crystal in our DFT code (20 atoms): 153 s on 16 vCPUs (AMD EPYC)."]}